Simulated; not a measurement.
{"material": "amorphous SiO₂/largely crystalline HfO₂ with an oxide layer of 75% Ca and 25% Mg", "family": "dipole layers between amorphous silica and largely crystalline hafnia", "design": {"dopant": "Ca", "codopant": "Mg", "share": 25}, "added_cations_1e14_per_cm2": {"Ca": 5.44, "Mg": 1.81}, "method": "Learned potentials made this structure. NEP89 quenched the two films, and PET-MAD relaxed them, and then, with every mass set to 25 u, melted the middle of the stack at 5000 K, held it at 3200 K for 4.5 ps, cooled it to 1400 K in 9 ps and then to 100 K, and relaxed it. r²SCAN at 500 eV (PAW, Γ point, dipole correction) then relaxed it for up to 12 steps, towards 0.12 eV/Å. Atoms tagged 0 stayed where the potentials put them, and those tagged 2 moved as one body. The undoped stacks' and crystalline oxides' values were calculated beforehand in the DFT code, with the same PAW files. A threshold shift is the vacuum step of a blank, which is the same stack with a layer of HfO₂, less this stack's.", "check_against_measurements": "This method missed its check: for six elements, differences between mean shifts were 0.32 V off, where 0.25 was allowed and predicting no change gives 0.44. That supports a large change's direction, and not its size. The other quantities are unchecked. No measured shift was compared for Ca.", "limits": "There is no silicon channel, gate metal or fixed charge, and the layer was put at the interface by hand. The potentials have no explicit long-range electrostatics. PET-MAD's energies favour large dipoles more than r²SCAN's do, so it probably exaggerates differences between layers. The slab's free faces can set its gap. The melt's height is fixed by an assumed volume for each oxide, which the added thickness mostly repeats.", "note": "This is one small glass. Its step scatters from glass to glass by 0.6 to 1.2 V, depending on the layer, so only the mean of many is a prediction. A state's shares are as the DFT code divides it among the atoms, and another division would give other shares.", "zero_of_the_shifts": "The blank only adds HfO₂ to HfO₂, which should shift nothing, yet its vacuum step lies 0.26 ± 0.05 V from that of the stack with no layer, for an unknown cause. So the zero of these shifts is unsure by about that much, and those from the blank were mostly more negative than the measured ones.", "threshold_shift_of_all_cells_V": {"mean": -0.756, "standard_error": 0.079, "cells": 127, "mean_from_the_stack_with_no_layer": -0.495}, "r2SCAN": {"vacuum_step_hafnia_less_silica_eV": -0.248, "slab_gap_eV": 4.056, "highest_filled_state_shares": {"O": 0.94, "Si": 0.0, "Hf": 0.05, "Mg": 0.0, "Ca": 0.0}, "lowest_empty_state_shares": {"O": 0.62, "Si": 0.1, "Hf": 0.18, "Mg": 0.02, "Ca": 0.08}, "threshold_shift_V": -1.427, "largest_force_left_eV_per_angstrom": 0.048, "dopants": {"Ca": {"effective_coordination_number": 4.92, "oxygen_bond_angstrom": 2.355, "share_of_its_oxygens_on_Si": 0.52, "share_of_its_oxygens_on_Hf": 0.59}, "Mg": {"effective_coordination_number": 4.05, "oxygen_bond_angstrom": 1.985, "share_of_its_oxygens_on_Si": 0.62, "share_of_its_oxygens_on_Hf": 0.5}}, "Si_O_Si_bridges": 41, "oxygens_on_one_Si": 15, "O_O_bonds": 0}, "structure_from_the_learned_potentials": {"cell_angstrom": [10.5, 10.5, 29.0], "elements": "O O O Si O O O Si Si Si O O O O Si O O O O O O O O O O Si Si O O O Si Si O Si O O Si O O O Si Si Si O Si O O Si O O O O O O O O Si O Si O O Si Si O Si O Si Si O Si O O O Hf O O Hf O O Hf O O O Hf O O Hf Hf Hf O O Hf Hf O O O Hf Hf O O O O O O O Hf O Hf Hf Hf O O O O O O O Hf O O Hf O O Hf O Hf O O O Hf Hf O Hf O O O O O O O O Hf Hf O Mg O Mg Ca Ca O O Ca O Ca O O O Ca Ca O", "tags": "1001110110101101100000101001101011100010000010100111001000101100001101112212211111121222211122112122221221111212122211112211211111112121122221211111111111111111", "positions_angstrom": [[7.789, 8.758, 13.123], [8.244, 7.063, 5.352], [1.873, 1.411, 7.171], [1.506, 5.981, 13.81], [1.104, 3.652, 10.276], [2.243, 6.157, 10.332], [1.326, 9.439, 7.44], [7.312, 6.314, 11.066], [10.24, 2.922, 9.775], [7.905, 9.722, 8.647], [7.055, 2.527, 12.699], [9.821, 8.393, 6.63], [6.272, 7.494, 11.489], [5.592, 7.374, 14.052], [4.308, 3.884, 6.56], [0.914, 0.48, 13.773], [5.75, 3.049, 10.485], [9.495, 9.501, 8.977], [7.973, 9.884, 5.436], [5.726, 4.216, 5.837], [7.394, 2.097, 5.704], [3.8, 10.243, 7.665], [1.136, 0.763, 11.334], [7.485, 3.846, 7.753], [7.363, 5.922, 9.5], [7.238, 3.66, 6.14], [0.405, 1.994, 6.92], [9.092, 0.46, 12.71], [6.835, 5.001, 11.941], [1.698, 5.361, 7.907], [3.84, 10.162, 13.428], [2.68, 9.256, 8.288], [3.556, 3.999, 10.711], [1.683, 9.748, 11.264], [9.619, 2.039, 10.972], [7.784, 0.582, 7.766], [1.443, 4.853, 6.376], [3.001, 4.612, 5.866], [4.95, 3.892, 13.255], [8.394, 4.509, 5.362], [8.338, 4.94, 8.611], [3.43, 1.327, 7.56], [1.965, 6.646, 8.846], [0.536, 7.417, 8.903], [6.177, 8.309, 12.908], [4.382, 4.26, 8.164], [9.218, 4.18, 9.696], [0.031, 8.687, 8.033], [7.431, 8.528, 7.608], [2.349, 9.582, 9.819], [2.923, 9.523, 12.273], [3.804, 1.247, 13.649], [0.649, 3.451, 6.283], [0.347, 5.81, 5.573], [7.104, 9.865, 9.986], [4.195, 2.248, 6.473], [9.213, 5.822, 5.888], [9.158, 5.789, 7.515], [5.991, 3.583, 12.08], [9.852, 1.128, 6.04], [1.968, 5.045, 12.547], [0.018, 1.334, 12.413], [8.248, 0.815, 6.212], [3.086, 7.684, 8.227], [8.273, 8.459, 6.193], [10.147, 2.132, 8.315], [2.135, 4.685, 10.988], [4.396, 3.318, 9.526], [3.798, 1.894, 9.032], [8.512, 10.039, 13.909], [0.45, 8.732, 11.591], [8.788, 6.579, 11.668], [9.227, 0.976, 21.373], [5.303, 9.813, 22.073], [8.377, 1.904, 18.572], [4.029, 2.67, 23.271], [5.502, 6.133, 21.761], [5.754, 9.51, 20.08], [9.488, 7.866, 20.93], [3.072, 5.084, 19.507], [10.497, 3.88, 17.423], [9.737, 5.824, 19.439], [1.346, 8.214, 16.615], [2.923, 7.696, 23.017], [4.902, 2.799, 16.402], [1.135, 4.346, 21.578], [5.396, 2.6, 21.731], [7.857, 0.933, 22.909], [0.465, 6.342, 21.561], [2.993, 3.367, 18.278], [7.659, 4.745, 18.067], [7.116, 0.599, 19.322], [2.683, 4.349, 22.88], [3.484, 9.65, 23.466], [9.008, 3.737, 21.072], [0.702, 0.241, 16.706], [0.064, 2.544, 21.838], [1.224, 2.298, 17.704], [6.102, 8.081, 22.562], [6.951, 5.921, 23.258], [3.889, 4.253, 21.235], [6.417, 4.319, 21.354], [2.111, 2.863, 15.863], [8.817, 9.454, 22.871], [1.228, 8.291, 22.108], [9.917, 7.671, 12.867], [5.994, 0.408, 17.684], [1.258, 9.456, 14.996], [7.187, 5.909, 16.65], [8.078, 7.555, 22.432], [2.764, 0.823, 18.195], [9.225, 2.603, 23.39], [2.896, 5.77, 17.567], [1.552, 2.679, 23.443], [1.653, 6.104, 23.322], [1.207, 0.687, 21.902], [0.566, 9.52, 19.481], [8.407, 7.36, 19.136], [6.45, 7.464, 17.902], [4.813, 5.993, 19.656], [10.314, 9.783, 21.309], [3.956, 7.723, 21.359], [8.312, 9.446, 19.015], [4.568, 1.728, 18.041], [6.24, 10.49, 23.648], [3.493, 4.302, 16.346], [7.107, 6.979, 20.623], [0.442, 2.503, 19.58], [8.86, 7.206, 17.105], [5.037, 7.934, 19.198], [9.168, 3.727, 19.004], [9.714, 9.04, 14.517], [7.989, 4.247, 22.756], [5.395, 9.751, 13.004], [6.52, 0.872, 21.344], [1.753, 6.414, 19.941], [2.47, 5.585, 15.013], [6.75, 2.686, 23.239], [9.381, 5.979, 22.768], [3.906, 0.874, 21.395], [4.108, 5.961, 23.28], [1.857, 9.544, 18.089], [2.782, 1.069, 23.041], [5.571, 2.292, 19.586], [5.804, 5.441, 14.122], [1.437, 7.644, 13.754], [2.005, 2.144, 14.082], [5.868, 1.816, 14.615], [8.925, 4.15, 13.318], [7.616, 5.134, 14.865], [3.629, 8.586, 18.035], [7.497, 1.22, 10.907], [3.307, 9.475, 14.84], [3.815, 7.452, 15.98], [10.368, 5.851, 13.797], [7.72, 0.256, 15.058], [5.165, 5.544, 16.025], [8.874, 9.791, 16.896], [0.525, 6.155, 17.493], [0.276, 2.756, 13.151]]}, "structure_after_r2SCAN": {"cell_angstrom": [10.5, 10.5, 29.0], "elements": "O O O Si O O O Si Si Si O O O O Si O O O O O O O O O O Si Si O O O Si Si O Si O O Si O O O Si Si Si O Si O O Si O O O O O O O O Si O Si O O Si Si O Si O Si Si O Si O O O Hf O O Hf O O Hf O O O Hf O O Hf Hf Hf O O Hf Hf O O O Hf Hf O O O O O O O Hf O Hf Hf Hf O O O O O O O Hf O O Hf O O Hf O Hf O O O Hf Hf O Hf O O O O O O O O Hf Hf O Mg O Mg Ca Ca O O Ca O Ca O O O Ca Ca O", "tags": "1001110110101101100000101001101011100010000010100111001000101100001101112212211111121222211122112122221221111212122211112211211111112121122221211111111111111111", "positions_angstrom": [[7.823, 8.652, 13.162], [8.244, 7.063, 5.352], [1.873, 1.411, 7.171], [1.525, 5.83, 13.837], [1.138, 3.628, 10.244], [2.244, 6.131, 10.324], [1.326, 9.439, 7.44], [7.335, 6.292, 11.052], [10.256, 2.909, 9.782], [7.905, 9.722, 8.647], [7.118, 2.491, 12.594], [9.821, 8.393, 6.63], [6.311, 7.481, 11.457], [5.609, 7.24, 14.002], [4.308, 3.884, 6.56], [0.962, 0.346, 13.786], [5.788, 3.028, 10.418], [9.495, 9.501, 8.977], [7.973, 9.884, 5.436], [5.726, 4.216, 5.837], [7.394, 2.097, 5.704], [3.8, 10.243, 7.665], [1.168, 0.673, 11.348], [7.485, 3.846, 7.753], [7.367, 5.922, 9.479], [7.238, 3.66, 6.14], [0.405, 1.994, 6.92], [9.146, 0.339, 12.674], [6.824, 4.978, 11.898], [1.698, 5.361, 7.907], [3.884, 10.05, 13.431], [2.68, 9.256, 8.288], [3.595, 3.996, 10.698], [1.723, 9.659, 11.285], [9.671, 2.019, 10.986], [7.784, 0.582, 7.766], [1.443, 4.853, 6.376], [3.001, 4.612, 5.866], [4.983, 3.775, 13.199], [8.394, 4.509, 5.362], [8.338, 4.94, 8.611], [3.43, 1.327, 7.56], [1.965, 6.646, 8.846], [0.536, 7.417, 8.903], [6.213, 8.224, 12.912], [4.382, 4.26, 8.164], [9.227, 4.166, 9.687], [0.031, 8.687, 8.033], [7.431, 8.528, 7.608], [2.354, 9.557, 9.817], [2.987, 9.413, 12.254], [3.851, 1.134, 13.625], [0.649, 3.451, 6.283], [0.347, 5.81, 5.573], [7.091, 9.842, 9.973], [4.195, 2.248, 6.473], [9.213, 5.822, 5.888], [9.158, 5.789, 7.515], [6.026, 3.539, 12.015], [9.852, 1.128, 6.04], [1.993, 4.959, 12.532], [0.076, 1.213, 12.452], [8.248, 0.815, 6.212], [3.086, 7.684, 8.227], [8.273, 8.459, 6.193], [10.147, 2.132, 8.315], [2.163, 4.654, 10.972], [4.418, 3.308, 9.513], [3.798, 1.894, 9.032], [8.58, 9.935, 13.904], [0.498, 8.636, 11.61], [8.818, 6.519, 11.643], [9.357, 0.469, 21.368], [5.434, 9.305, 22.069], [8.554, 1.34, 18.526], [4.16, 2.163, 23.267], [5.633, 5.626, 21.757], [5.919, 8.99, 20.064], [9.618, 7.383, 20.91], [3.194, 4.605, 19.53], [10.659, 3.484, 17.466], [9.761, 5.313, 19.443], [1.516, 7.956, 16.561], [3.053, 7.188, 23.013], [5.066, 2.535, 16.363], [1.265, 3.839, 21.574], [5.527, 2.092, 21.726], [7.987, 0.426, 22.905], [0.595, 5.835, 21.556], [3.199, 2.965, 18.268], [7.721, 3.988, 17.9], [7.189, 0.115, 19.349], [2.813, 3.842, 22.876], [3.614, 9.143, 23.462], [9.122, 3.201, 21.057], [0.824, 0.004, 16.741], [0.194, 2.037, 21.834], [1.428, 1.94, 17.719], [6.232, 7.574, 22.558], [7.082, 5.413, 23.254], [4.019, 3.746, 21.231], [6.547, 3.811, 21.35], [2.238, 2.602, 15.86], [8.947, 8.947, 22.867], [1.358, 7.783, 22.104], [9.968, 7.56, 12.878], [6.161, 0.002, 17.635], [1.311, 9.3, 15.034], [7.319, 5.38, 16.668], [8.208, 7.047, 22.428], [2.992, 0.434, 18.092], [9.356, 2.096, 23.386], [3.016, 5.396, 17.61], [1.682, 2.172, 23.439], [1.783, 5.597, 23.318], [1.337, 0.18, 21.898], [0.763, 9.043, 19.486], [8.506, 6.976, 19.093], [6.612, 6.921, 17.97], [4.937, 5.486, 19.657], [10.444, 9.276, 21.305], [4.086, 7.216, 21.355], [8.464, 9.031, 18.922], [4.771, 1.372, 17.949], [6.37, 9.983, 23.644], [3.616, 4.027, 16.325], [7.24, 6.497, 20.612], [0.598, 2.028, 19.56], [8.983, 6.488, 17.132], [5.151, 7.424, 19.202], [9.284, 3.282, 18.983], [9.777, 8.935, 14.505], [8.119, 3.739, 22.752], [5.449, 9.667, 13.027], [6.65, 0.364, 21.34], [1.825, 5.905, 19.921], [2.467, 5.361, 15.035], [6.88, 2.178, 23.235], [9.512, 5.472, 22.764], [4.036, 0.366, 21.391], [4.238, 5.454, 23.276], [2.036, 9.185, 18.091], [2.912, 0.562, 23.037], [5.722, 1.786, 19.58], [5.863, 5.315, 14.088], [1.484, 7.488, 13.761], [2.074, 2.011, 14.058], [5.965, 1.743, 14.494], [8.983, 4.01, 13.205], [7.636, 4.802, 14.785], [3.769, 8.165, 18.052], [7.578, 1.183, 10.868], [3.356, 9.339, 14.824], [3.868, 7.211, 15.92], [10.384, 5.72, 13.769], [7.818, 0.252, 15.006], [5.221, 5.302, 15.96], [8.948, 10.221, 17.004], [0.663, 5.76, 17.572], [0.334, 2.639, 13.175]]}, "run_times": ["melt and quench of 2 cells with the learned potential PET-MAD, 64 runs (160 atoms): 1,933 to 5,438 s each on 4 vCPUs (AMD EPYC, Intel Xeon).", "r²SCAN relaxation, 127 runs (160 atoms): 93 to 488 s each on 16 vCPUs (AMD EPYC, Intel Xeon).", "HSE06 single point, 4 runs (160 atoms): 426 to 916 s each on 16 vCPUs (AMD EPYC, Intel Xeon)."]}